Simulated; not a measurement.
{"formula": "C6H20N2O8P2", "space_group": "P2_1/c", "property": "spin–orbit splittings at the band edges", "method": {"name": "r²SCAN with spin–orbit coupling", "program": "dft", "known_error": "In our tests on 11 semiconductors with no atom heavier than tellurium, r²SCAN's split-off energies were typically 5% under the measured ones (in Carrier and Wei, arXiv:cond-mat/0403409), while its gaps are usually too narrow, and its spin splittings have had only one test against measurement (Sakano et al., arXiv:1205.3005)."}, "notes": ["The bands, and so the gap, were made self-consistent with spin–orbit coupling, with no atom moved.", "The crystal has an inversion, which with time reversal keeps every level twofold, so no band's spins are split.", "Coordinates of k are in the reciprocal axes of the conventional cell.", "The remaining notes are on the crystal's structure and ground state.", "In a crystal of molecules, the gap in r²SCAN+rVV10 was typically 35 to 45% narrower than by G₀W₀ in our tests."], "values": {"r²SCAN_gap_without_the_coupling_eV": 6.63, "r²SCAN_gap_with_the_coupling_eV": 6.63, "valence_top_at": "near k = (0.17, 0, 0.33)", "conduction_bottom_at": "Γ", "valence_spin_splitting_meV": 0, "valence_spin_splitting_coefficient_α_eV_Å": 0, "conduction_spin_splitting_meV": 0, "conduction_spin_splitting_coefficient_α_eV_Å": 0}, "structure": {"cell": {"a": 6.224, "b": 8.496, "c": 11.682, "beta": 102.18}, "sites": [["C", "4e", 0.0029, 0.1069, 0.0967], ["C", "4e", 0.1738, 0.1206, 0.0216], ["C", "4e", 0.2128, 0.5402, 0.472], ["H", "4e", 0.0672, 0.0329, 0.1728], ["H", "4e", 0.1076, 0.1845, 0.6866], ["H", "4e", 0.108, 0.6615, 0.9257], ["H", "4e", 0.1152, 0.2043, 0.9503], ["H", "4e", 0.1454, 0.7461, 0.7999], ["H", "4e", 0.2802, 0.6206, 0.5439], ["H", "4e", 0.3277, 0.1677, 0.0732], ["H", "4e", 0.3305, 0.5302, 0.4152], ["H", "4e", 0.3204, 0.0397, 0.4265], ["H", "4e", 0.4945, 0.1585, 0.7542], ["P", "4e", 0.3977, 0.5687, 0.155], ["O", "4e", 0.2595, 0.5403, 0.0342], ["O", "4e", 0.3384, 0.7151, 0.2157], ["O", "4e", 0.3508, 0.078, 0.3492], ["O", "4e", 0.3715, 0.0757, 0.7364], ["N", "4e", 0.0377, 0.7349, 0.8565]], "relaxed_in": "r²SCAN+rVV10", "starting_structure": "a measured one from the Crystallography Open Database"}, "ground_state": {"method": "r²SCAN+rVV10", "program": "dft", "energy_above_hull_meV_per_atom": 39, "magnetic_order": "none"}, "notes_on_the_results": {"notes": ["Without the coupling, neither edge is a threefold level that lies clear of the other bands, so no split-off energy is given."]}, "run_times": {"this_property": ["r²SCAN single point, 2 runs (76 atoms): 15 s (16 k-points) and 24 s (72 k-points) on 16 vCPUs (Intel Xeon).", "r²SCAN single point with band energies, 2 runs (76 atoms, 16 k-points): 19 s (bands at 23 k-points) and 48 s (bands at 68 k-points) on 16 vCPUs (Intel Xeon).", "r²SCAN+SOC single point with band energies (76 atoms, 16 k-points, with a search for the band edges over many further k-points): 48 s on 16 vCPUs (Intel Xeon).", "Together these used 41 vCPU-minutes."]}}